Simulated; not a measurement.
{"subject": "A step of wet etching: the Si–N bond of Si(NHSiH₃)₂(OH)–NHSiH₃, attacked in water by water, helped by NH₃, with 3 further water molecules", "context": "The cluster is a free molecule that stands for one site of silicon nitride, with no lattice to hold it. The etchant is met in ammonia and the SC-1 clean. Clusters and etchants are crossed systematically, so this needn't be a workable etch, and one step's rate isn't a film's etch rate.", "cluster_smiles": "O[Si:1](N[SiH3])(N[SiH3])[NH:2][SiH3]", "etchant_smiles": "[OH2:3].N", "numbered_atoms": "1 is the centre, 2 leaves it, and 3 or an atom like it attacks. Protons on N, O, S and halogens are free to move, so the names are of the starting forms.", "total_charge": 0, "method": {"search": "A learned potential (OrbMol-v2), with a correction for the solvent that we fitted to DFT, searched at random for the complexes, intermediates and saddles, with protons passing directly or by way of the other molecules. It kept only paths on which the named etchant breaks the named bond, though a water may bind the centre too, and which leave the cluster's other bonds whole. So an attack by another of the molecules, on another bond or on a capping group may be faster. Most of that search ran on a quicker network that we taught to copy the potential, which then refined the lowest. All structures are closed shells, so no path by way of radicals, or of the solid's own electrons and holes, was searched.", "structures_and_vibrations": "B3LYP-D4 in PySCF, in a C-PCM continuum of water with SMD's radii (but at least 2 Å for metals), then converged the lowest candidates, followed each saddle downhill to both its ends by relaxations in short steps, and gave the vibrations, by differences of its forces. Its basis is def2-SVP on H to F, and def2-TZVP on heavier atoms without the main groups' f functions, with diffuse functions on N, chalcogens and halogens. Every structure, vibration and energy here is from DFT or beyond. ", "energies": "Final energies are single points by PySCF, in the def2-TZVPD basis with density fitting, in SMD's continuum of water at 25 °C, with SMD18's radii for Br and I and at least 2 Å for each metal. Elements past Kr have def2's scalar-relativistic core potentials, and there is no other relativity, no spin–orbit coupling and no counterpoise correction. The second continuum is C-PCM, with 1.2 times the van der Waals radii (1.32 Å for H, and at least 2.4 Å for metals) and no surface tensions. The values in a vacuum are on the same structures. There most ions with two or more negative charges don't bind their last electrons, which only the basis holds in. CCSD(T) is a composite estimate of its basis limit in a vacuum, with ωB97M-V's solvation energy added: Hartree–Fock in quadruple zeta, MP2's correlation extrapolated from triple and quadruple zeta (both by PySCF), and Psi4's DLPNO-CCSD(T) less its local MP2 in triple zeta, with its normal cut-offs, but for a tight one on pairs and looser ones on triples. The bases are jun-cc-pV(n+d)Z for H, B to F and Al to Cl, cc-pwCVnZ for the d block, and aug-cc-pwCVnZ less its highest diffuse shell for the heavier p block, with core potentials from Cu on. The d block's outer cores and the heavier p block's d shells are correlated, and other cores are frozen. On 14 small reactions of ours, the local approximation was 0.014 eV (0.6% of their mean size) from canonical CCSD(T) on average, and at most 0.04 eV (3%), and bound every complex a little too weakly.", "charges_and_bond_orders": "Charges, Wiberg's bond orders (both in intrinsic atomic orbitals) and frontier levels are ωB97M-V's in SMD. Atoms are numbered by their lines in that point's own structure, and angles are in degrees.", "free_energies": "A free energy adds to each method's energy the zero-point and thermal terms of a rigid rotor and harmonic oscillator, with Grimme's free-rotor entropy for soft modes, at 1 mol/L. Each state is the lowest arrangement that was found for it, with no symmetry number or entropy of conformers, so values are for one bond. Changes of conformer and of hydrogen bonds, the moves of protons away from an intermediate's centre or within the reactants' and products' complexes, and a metal's uptake of water are all taken to be fast.", "barriers_and_rates": "The barrier is the largest rise in free energy along the path, from the separate reactants, their complex, or any intermediate that is reached before that rise's top. B3LYP-D4, with estimated thermal terms, judges which minima off the path are so reached. But where such a minimum seemed deep enough to raise the barrier, and its way in lay within about 30 kJ/mol of that top, ωB97M-V at 25 °C settles it for all methods. Every method's barrier is along the path that is lowest by ωB97M-V, which needn't be its own lowest. Rates are Eyring's, with no tunnelling or recrossing. The continuum is that of pure water at 25 °C at every temperature, which is a rough stand-in for a hot or concentrated bath, and its own entropy is counted in the energy. Bringing molecules together costs a gas's entropy here, so a barrier from the separate reactants probably grows too fast with temperature, by roughly 15 kJ/mol in 100 K, and these rates give no reliable activation energy."}, "known_errors": "These calculations missed their check against measurements, in every method. On 31 measured rates of molecules in water, ωB97M-V's barriers are 13 kJ/mol (17%) off on average, which is over a hundredfold in rate. It orders 49 of 53 clearly different pairs of molecules' rates rightly, but its differences are about as far off as the measured ones are large. Against 19 etch rates of Si, Ge and their compounds, each taken as one site's barrier, it's 27 kJ/mol (30%) off, and orders only 16 of 21 clear pairs rightly, so it doesn't predict selectivities. Its 22 activation energies are 30 kJ/mol (51%) too low on average. No molecule tested an oxidation, fluoride's attack on Si, or any bond of Si or Ge but Si–O, and nothing tested HfO₂, ZrO₂, a low-k film or any III–V compound but AlN. For Si–N bonds, ωB97M-V's barriers are 38 kJ/mol (40%) too low on average against six etch rates of silicon nitride, and they wrongly make it faster than silica in dilute HF. Water's own path also runs in such a bath, so a barrier above water's doesn't mean that this etchant slows the step. In our own tests, three new searches in place of the one, with an earlier and less thorough way of following them up, moved 102 barriers by 4 kJ/mol (6%) on average, 13 of them by over 10, and by at most 26. Converging and vibrating the structures again in a triple-zeta basis on every atom moved 21 smaller cases' barriers by 1.2 kJ/mol (1.4%) on average, and by at most 4. The forces leave out the grid's response. Adding it, on a finer grid, moved 34 structures' free energies by 0.3 kJ/mol on average (0.4% of a typical barrier), and by at most 3.", "separate_reactants": {"about": "The zero of every level is the cluster alone at 1 mol/L, and the etchant together with its waters at 1 mol/L, each in the continuum.", "cluster": {"centre": "Si2", "centre's_charge": 1.81, "centre's_neighbours": [{"atoms": "Si2–N7", "group": "NH(Si), which leaves", "length_ang": 1.717, "bond_order": 0.75, "charge": -1.2, "hydrogen_bonds_accepted": 0}, {"atoms": "Si2–O1", "group": "OH", "length_ang": 1.654, "bond_order": 0.74, "charge": -0.91, "hydrogen_bonds_accepted": 0, "angle_from_the_leaving_atom": 113}, {"atoms": "Si2–N3", "group": "NH(Si)", "length_ang": 1.715, "bond_order": 0.76, "charge": -1.2, "hydrogen_bonds_accepted": 0, "angle_from_the_leaving_atom": 108}, {"atoms": "Si2–N5", "group": "NH(Si)", "length_ang": 1.712, "bond_order": 0.77, "charge": -1.2, "hydrogen_bonds_accepted": 0, "angle_from_the_leaving_atom": 109}], "highest_filled_eV": -9.811, "lowest_empty_eV": 0.802}, "etchant_with_its_waters": {"molecules": "NH₃ + 4 H₂O", "highest_filled_eV": -10.638, "imaginary_modes_counted_as_real_per_cm": ["34i"]}}, "mechanism": "associative: the centre takes a new group, and the bond breaks afterwards", "lowest_path_found": [{"point": "the reactants' complex", "molecules": "Si₄H₁₂N₃O⁻ + NH₄⁺ + 4 H₂O", "free_energy_at_25_C_kJ_per_mol": {"ωB97M-V": 22.4, "PBE0-D3(BJ)": 12.8, "r²SCAN-D4": 9.6, "LC-ωPBE-D3(BJ)": 19.8, "ωB97M-V in C-PCM": 26.5}, "energy_without_thermal_terms_by_ωB97M-V_kJ_per_mol": -42.7, "centre": "Si2", "centre's_charge": 1.76, "centre's_neighbours": [{"atoms": "Si2–N7", "group": "NH(Si), which leaves", "length_ang": 1.738, "bond_order": 0.71, "charge": -1.2, "hydrogen_bonds_accepted": 0}, {"atoms": "Si2–O1", "group": "O", "length_ang": 1.607, "bond_order": 0.87, "charge": -1.02, "hydrogen_bonds_accepted": 3, "angle_from_the_leaving_atom": 107}, {"atoms": "Si2–N3", "group": "NH(Si)", "length_ang": 1.732, "bond_order": 0.74, "charge": -1.2, "hydrogen_bonds_accepted": 0, "angle_from_the_leaving_atom": 114}, {"atoms": "Si2–N5", "group": "NH(Si)", "length_ang": 1.732, "bond_order": 0.75, "charge": -1.19, "hydrogen_bonds_accepted": 0, "angle_from_the_leaving_atom": 104}]}, {"point": "saddle 1", "what": "Between the two ends of its descents, Si2–O11 forms.", "unstable_mode_per_cm": "93i", "that_mode_mostly_changes": ["Si2–O11"], "free_energy_at_25_C_kJ_per_mol": {"ωB97M-V": 59.2, "PBE0-D3(BJ)": 63.1, "r²SCAN-D4": 56.3, "LC-ωPBE-D3(BJ)": 63.0, "ωB97M-V in C-PCM": 61.7}, "energy_without_thermal_terms_by_ωB97M-V_kJ_per_mol": -7.3, "centre": "Si2", "centre's_charge": 1.75, "centre's_neighbours": [{"atoms": "Si2–N7", "group": "NH(Si), which leaves", "length_ang": 1.726, "bond_order": 0.76, "charge": -1.18, "hydrogen_bonds_accepted": 0}, {"atoms": "Si2–O1", "group": "OH", "length_ang": 1.7, "bond_order": 0.63, "charge": -0.91, "hydrogen_bonds_accepted": 0, "angle_from_the_leaving_atom": 100}, {"atoms": "Si2–N3", "group": "NH(Si)", "length_ang": 1.751, "bond_order": 0.71, "charge": -1.16, "hydrogen_bonds_accepted": 1, "angle_from_the_leaving_atom": 115}, {"atoms": "Si2–N5", "group": "NH(Si)", "length_ang": 1.725, "bond_order": 0.76, "charge": -1.18, "hydrogen_bonds_accepted": 0, "angle_from_the_leaving_atom": 120}, {"atoms": "Si2–O11", "group": "OH₂", "length_ang": 2.359, "bond_order": 0.2, "charge": -0.79, "hydrogen_bonds_accepted": 0, "angle_from_the_leaving_atom": 83}]}, {"point": "intermediate 1", "what": "an adduct", "molecules": "Si₄H₁₅N₃O₂ + NH₃ + 3 H₂O", "free_energy_at_25_C_kJ_per_mol": {"ωB97M-V": 58.6, "PBE0-D3(BJ)": 60.1, "r²SCAN-D4": 51.7, "LC-ωPBE-D3(BJ)": 59.9, "ωB97M-V in C-PCM": 61.1}, "energy_without_thermal_terms_by_ωB97M-V_kJ_per_mol": -13.4, "centre": "Si2", "centre's_charge": 1.73, "centre's_neighbours": [{"atoms": "Si2–N7", "group": "NH(Si), which leaves", "length_ang": 1.743, "bond_order": 0.74, "charge": -1.17, "hydrogen_bonds_accepted": 0}, {"atoms": "Si2–O1", "group": "OH", "length_ang": 1.744, "bond_order": 0.56, "charge": -0.91, "hydrogen_bonds_accepted": 0, "angle_from_the_leaving_atom": 95}, {"atoms": "Si2–N3", "group": "NH(Si)", "length_ang": 1.768, "bond_order": 0.69, "charge": -1.16, "hydrogen_bonds_accepted": 1, "angle_from_the_leaving_atom": 117}, {"atoms": "Si2–N5", "group": "NH(Si)", "length_ang": 1.739, "bond_order": 0.75, "charge": -1.17, "hydrogen_bonds_accepted": 0, "angle_from_the_leaving_atom": 121}, {"atoms": "Si2–O11", "group": "OH₂", "length_ang": 2.004, "bond_order": 0.35, "charge": -0.74, "hydrogen_bonds_accepted": 0, "angle_from_the_leaving_atom": 88}]}, {"point": "saddle 2", "what": "Between the two ends of its descents, H32 moves from O11 to N10.", "unstable_mode_per_cm": "710i", "that_mode_mostly_changes": ["N10–H32", "O11–H32"], "free_energy_at_25_C_kJ_per_mol": {"ωB97M-V": 63.0, "PBE0-D3(BJ)": 62.4, "r²SCAN-D4": 51.1, "LC-ωPBE-D3(BJ)": 63.7, "ωB97M-V in C-PCM": 66.8}, "energy_without_thermal_terms_by_ωB97M-V_kJ_per_mol": -9.5, "centre": "Si2", "centre's_charge": 1.73, "centre's_neighbours": [{"atoms": "Si2–N7", "group": "NH(Si), which leaves", "length_ang": 1.746, "bond_order": 0.73, "charge": -1.17, "hydrogen_bonds_accepted": 0}, {"atoms": "Si2–O1", "group": "OH", "length_ang": 1.759, "bond_order": 0.56, "charge": -0.92, "hydrogen_bonds_accepted": 0, "angle_from_the_leaving_atom": 90}, {"atoms": "Si2–N3", "group": "NH(Si)", "length_ang": 1.748, "bond_order": 0.73, "charge": -1.18, "hydrogen_bonds_accepted": 0, "angle_from_the_leaving_atom": 122}, {"atoms": "Si2–N5", "group": "NH(Si)", "length_ang": 1.778, "bond_order": 0.68, "charge": -1.16, "hydrogen_bonds_accepted": 1, "angle_from_the_leaving_atom": 119}, {"atoms": "Si2–O11", "group": "OH₂", "length_ang": 1.923, "bond_order": 0.4, "charge": -0.78, "hydrogen_bonds_accepted": 0, "angle_from_the_leaving_atom": 89}], "other_changing_bonds": [{"atoms": "N10–H32", "length_ang": 1.335, "bond_order": 0.4}, {"atoms": "O11–H32", "length_ang": 1.175, "bond_order": 0.46}]}, {"point": "intermediate 2", "what": "an adduct", "molecules": "Si₄H₁₄N₃O₂⁻ + NH₄⁺ + 3 H₂O", "free_energy_at_25_C_kJ_per_mol": {"ωB97M-V": 61.8, "PBE0-D3(BJ)": 60.2, "r²SCAN-D4": 52.1, "LC-ωPBE-D3(BJ)": 62.2, "ωB97M-V in C-PCM": 69.3}, "energy_without_thermal_terms_by_ωB97M-V_kJ_per_mol": -31.6, "centre": "Si2", "centre's_charge": 1.72, "centre's_neighbours": [{"atoms": "Si2–N7", "group": "NH(Si), which leaves", "length_ang": 1.777, "bond_order": 0.69, "charge": -1.15, "hydrogen_bonds_accepted": 1}, {"atoms": "Si2–O1", "group": "OH", "length_ang": 1.8, "bond_order": 0.52, "charge": -0.89, "hydrogen_bonds_accepted": 1, "angle_from_the_leaving_atom": 88}, {"atoms": "Si2–N3", "group": "NH(Si)", "length_ang": 1.756, "bond_order": 0.73, "charge": -1.17, "hydrogen_bonds_accepted": 0, "angle_from_the_leaving_atom": 119}, {"atoms": "Si2–N5", "group": "NH(Si)", "length_ang": 1.779, "bond_order": 0.69, "charge": -1.15, "hydrogen_bonds_accepted": 1, "angle_from_the_leaving_atom": 123}, {"atoms": "Si2–O9", "group": "OH", "length_ang": 1.829, "bond_order": 0.48, "charge": -0.87, "hydrogen_bonds_accepted": 1, "angle_from_the_leaving_atom": 88}]}, {"point": "saddle 3", "what": "Between the two ends of its descents, H28 moves from N10 to N7.", "unstable_mode_per_cm": "1019i", "that_mode_mostly_changes": ["N10–H28", "N7–H28"], "free_energy_at_25_C_kJ_per_mol": {"ωB97M-V": 70.5, "PBE0-D3(BJ)": 66.2, "r²SCAN-D4": 56.2, "LC-ωPBE-D3(BJ)": 67.9, "ωB97M-V in C-PCM": 80.2}, "energy_without_thermal_terms_by_ωB97M-V_kJ_per_mol": -6.1, "centre": "Si2", "centre's_charge": 1.74, "centre's_neighbours": [{"atoms": "Si2–N7", "group": "NH₂(Si), which leaves", "length_ang": 1.836, "bond_order": 0.56, "charge": -1.03, "hydrogen_bonds_accepted": 0}, {"atoms": "Si2–O1", "group": "OH", "length_ang": 1.782, "bond_order": 0.53, "charge": -0.91, "hydrogen_bonds_accepted": 0, "angle_from_the_leaving_atom": 85}, {"atoms": "Si2–N3", "group": "NH(Si)", "length_ang": 1.747, "bond_order": 0.75, "charge": -1.17, "hydrogen_bonds_accepted": 0, "angle_from_the_leaving_atom": 118}, {"atoms": "Si2–N5", "group": "NH(Si)", "length_ang": 1.745, "bond_order": 0.75, "charge": -1.17, "hydrogen_bonds_accepted": 0, "angle_from_the_leaving_atom": 117}, {"atoms": "Si2–O9", "group": "OH", "length_ang": 1.816, "bond_order": 0.5, "charge": -0.86, "hydrogen_bonds_accepted": 2, "angle_from_the_leaving_atom": 87}], "other_changing_bonds": [{"atoms": "N7–H28", "length_ang": 1.258, "bond_order": 0.46}, {"atoms": "N10–H28", "length_ang": 1.351, "bond_order": 0.39}]}, {"point": "intermediate 3", "what": "an adduct", "molecules": "Si₄H₁₅N₃O₂ + NH₃ + 3 H₂O", "free_energy_at_25_C_kJ_per_mol": {"ωB97M-V": 37.8, "PBE0-D3(BJ)": 39.6, "r²SCAN-D4": 31.7, "LC-ωPBE-D3(BJ)": 40.2, "ωB97M-V in C-PCM": 41.8}, "energy_without_thermal_terms_by_ωB97M-V_kJ_per_mol": -41.9, "note": "It's the same molecule as intermediate 4, but for its conformer and any protons away from the centre, with a like group named as the one that leaves. So no saddle need be crossed between them.", "centre": "Si2", "centre's_charge": 1.75, "centre's_neighbours": [{"atoms": "Si2–N7", "group": "NH₂(Si), which leaves", "length_ang": 2.11, "bond_order": 0.36, "charge": -0.94, "hydrogen_bonds_accepted": 0}, {"atoms": "Si2–O1", "group": "OH", "length_ang": 1.741, "bond_order": 0.58, "charge": -0.91, "hydrogen_bonds_accepted": 0, "angle_from_the_leaving_atom": 179}, {"atoms": "Si2–N3", "group": "NH(Si)", "length_ang": 1.737, "bond_order": 0.75, "charge": -1.18, "hydrogen_bonds_accepted": 0, "angle_from_the_leaving_atom": 88}, {"atoms": "Si2–N5", "group": "NH(Si)", "length_ang": 1.755, "bond_order": 0.72, "charge": -1.16, "hydrogen_bonds_accepted": 1, "angle_from_the_leaving_atom": 87}, {"atoms": "Si2–O9", "group": "OH", "length_ang": 1.678, "bond_order": 0.69, "charge": -0.89, "hydrogen_bonds_accepted": 1, "angle_from_the_leaving_atom": 83}]}, {"point": "saddle 4", "what": "Between the two ends of its descents, Si2–N7 breaks.", "unstable_mode_per_cm": "112i", "that_mode_mostly_changes": ["Si2–N7"], "free_energy_at_25_C_kJ_per_mol": {"ωB97M-V": 36.0, "PBE0-D3(BJ)": 38.6, "r²SCAN-D4": 30.7, "LC-ωPBE-D3(BJ)": 40.4, "ωB97M-V in C-PCM": 39.5}, "energy_without_thermal_terms_by_ωB97M-V_kJ_per_mol": -37.1, "note": "By ωB97M-V, with the thermal terms, it lies under a neighbouring minimum, and so is no barrier from that side.", "centre": "Si2", "centre's_charge": 1.77, "centre's_neighbours": [{"atoms": "Si2–N7", "group": "NH₂(Si), which leaves", "length_ang": 2.398, "bond_order": 0.22, "charge": -0.98, "hydrogen_bonds_accepted": 0}, {"atoms": "Si2–O1", "group": "OH", "length_ang": 1.71, "bond_order": 0.62, "charge": -0.91, "hydrogen_bonds_accepted": 0, "angle_from_the_leaving_atom": 178}, {"atoms": "Si2–N3", "group": "NH(Si)", "length_ang": 1.725, "bond_order": 0.76, "charge": -1.18, "hydrogen_bonds_accepted": 0, "angle_from_the_leaving_atom": 84}, {"atoms": "Si2–N5", "group": "NH(Si)", "length_ang": 1.741, "bond_order": 0.74, "charge": -1.16, "hydrogen_bonds_accepted": 1, "angle_from_the_leaving_atom": 83}, {"atoms": "Si2–O9", "group": "OH", "length_ang": 1.659, "bond_order": 0.72, "charge": -0.89, "hydrogen_bonds_accepted": 1, "angle_from_the_leaving_atom": 81}]}, {"point": "the products' complex", "molecules": "Si₃H₁₀N₂O₂ + SiH₅N + NH₃ + 3 H₂O", "free_energy_at_25_C_kJ_per_mol": {"ωB97M-V": -10.2, "PBE0-D3(BJ)": -14.9, "r²SCAN-D4": -20.6, "LC-ωPBE-D3(BJ)": -8.9, "ωB97M-V in C-PCM": -7.3}, "energy_without_thermal_terms_by_ωB97M-V_kJ_per_mol": -74.2, "centre": "Si2", "centre's_charge": 1.84, "centre's_neighbours": [{"atoms": "Si2–N7", "group": "NH₂(Si), which leaves", "length_ang": 3.863, "bond_order": 0, "charge": -1.0, "hydrogen_bonds_accepted": 1}, {"atoms": "Si2–O1", "group": "OH", "length_ang": 1.639, "bond_order": 0.75, "charge": -0.91, "hydrogen_bonds_accepted": 2}, {"atoms": "Si2–N3", "group": "NH(Si)", "length_ang": 1.722, "bond_order": 0.73, "charge": -1.2, "hydrogen_bonds_accepted": 0}, {"atoms": "Si2–N5", "group": "NH(Si)", "length_ang": 1.715, "bond_order": 0.78, "charge": -1.2, "hydrogen_bonds_accepted": 0}, {"atoms": "Si2–O9", "group": "OH", "length_ang": 1.639, "bond_order": 0.76, "charge": -0.93, "hydrogen_bonds_accepted": 0}], "imaginary_modes_counted_as_real_per_cm": ["10i"]}], "barrier": {"at_25_C_kJ_per_mol": {"ωB97M-V": 70.5, "PBE0-D3(BJ)": 66.2, "r²SCAN-D4": 56.3, "LC-ωPBE-D3(BJ)": 67.9, "ωB97M-V in C-PCM": 80.2}, "range_over_the_methods_kJ_per_mol": 23.9, "that_range_as_percent_of_ωB97M-V's_barrier": 34, "by_ωB97M-V_it_runs": "from the separate reactants to saddle 3", "its_parts_by_ωB97M-V_kJ_per_mol": {"energy_in_a_vacuum": -17.3, "the_continuum": 11.3, "zero_point_energy": 11.9, "thermal_enthalpy": -6.4, "minus_T_times_entropy": 71.1}, "the_same_rise_by_the_structures'_B3LYP-D4_kJ_per_mol": 85.1}, "rates": [{"celsius": 25, "barrier_by_ωB97M-V_kJ_per_mol": 70.5, "log10_of_the_rate_per_second_with_1_mol_per_L_of_etchant": {"ωB97M-V": 0.4, "PBE0-D3(BJ)": 1.2, "r²SCAN-D4": 2.9, "LC-ωPBE-D3(BJ)": 0.9, "ωB97M-V in C-PCM": -1.3}, "log10_of_the_dilute_rate_constant_from_the_separate_reactants_by_ωB97M-V_L_per_mol_s": 0.4}, {"celsius": 80, "barrier_by_ωB97M-V_kJ_per_mol": 83.3, "log10_of_the_rate_per_second_with_1_mol_per_L_of_etchant": {"ωB97M-V": 0.5, "PBE0-D3(BJ)": 1.2, "r²SCAN-D4": 2.7, "LC-ωPBE-D3(BJ)": 0.9, "ωB97M-V in C-PCM": -0.9}}], "another_path": {"mechanism": "associative: the centre takes a new group, and the bond breaks afterwards", "points": ["the reactants' complex", "saddle 1", "intermediate 1", "saddle 2", "intermediate 2", {"point": "saddle 5", "what": "Between the two ends of its descents, H28 moves from N10 to N3.", "unstable_mode_per_cm": "982i", "that_mode_mostly_changes": ["N10–H28", "N3–H28"], "free_energy_at_25_C_kJ_per_mol": {"ωB97M-V": 71.1, "PBE0-D3(BJ)": 67.2, "r²SCAN-D4": 57.0, "LC-ωPBE-D3(BJ)": 69.9, "ωB97M-V in C-PCM": 77.6}, "energy_without_thermal_terms_by_ωB97M-V_kJ_per_mol": -4.7, "centre": "Si2", "centre's_charge": 1.74, "centre's_neighbours": [{"atoms": "Si2–N7", "group": "NH(Si), which leaves", "length_ang": 1.741, "bond_order": 0.75, "charge": -1.16, "hydrogen_bonds_accepted": 0}, {"atoms": "Si2–O1", "group": "OH", "length_ang": 1.782, "bond_order": 0.53, "charge": -0.91, "hydrogen_bonds_accepted": 0, "angle_from_the_leaving_atom": 91}, {"atoms": "Si2–N3", "group": "NH₂(Si)", "length_ang": 1.846, "bond_order": 0.56, "charge": -1.03, "hydrogen_bonds_accepted": 0, "angle_from_the_leaving_atom": 118}, {"atoms": "Si2–N5", "group": "NH(Si)", "length_ang": 1.747, "bond_order": 0.75, "charge": -1.17, "hydrogen_bonds_accepted": 0, "angle_from_the_leaving_atom": 125}, {"atoms": "Si2–O9", "group": "OH", "length_ang": 1.813, "bond_order": 0.5, "charge": -0.85, "hydrogen_bonds_accepted": 2, "angle_from_the_leaving_atom": 89}], "other_changing_bonds": [{"atoms": "N3–H28", "length_ang": 1.247, "bond_order": 0.48}, {"atoms": "N10–H28", "length_ang": 1.366, "bond_order": 0.38}]}, {"point": "intermediate 4", "what": "an adduct", "molecules": "Si₄H₁₅N₃O₂ + NH₃ + 3 H₂O", "free_energy_at_25_C_kJ_per_mol": {"ωB97M-V": 33.4, "PBE0-D3(BJ)": 36.1, "r²SCAN-D4": 29.3, "LC-ωPBE-D3(BJ)": 36.4, "ωB97M-V in C-PCM": 39.7}, "energy_without_thermal_terms_by_ωB97M-V_kJ_per_mol": -33.1, "note": "It's the same molecule as intermediate 3, but for its conformer and any protons away from the centre, with a like group named as the one that leaves. So no saddle need be crossed between them.", "centre": "Si2", "centre's_charge": 1.75, "centre's_neighbours": [{"atoms": "Si2–N7", "group": "NH(Si), which leaves", "length_ang": 1.734, "bond_order": 0.75, "charge": -1.17, "hydrogen_bonds_accepted": 0}, {"atoms": "Si2–O1", "group": "OH", "length_ang": 1.683, "bond_order": 0.69, "charge": -0.9, "hydrogen_bonds_accepted": 1, "angle_from_the_leaving_atom": 118}, {"atoms": "Si2–N3", "group": "NH₂(Si)", "length_ang": 2.173, "bond_order": 0.32, "charge": -0.95, "hydrogen_bonds_accepted": 0, "angle_from_the_leaving_atom": 87}, {"atoms": "Si2–N5", "group": "NH(Si)", "length_ang": 1.737, "bond_order": 0.75, "charge": -1.17, "hydrogen_bonds_accepted": 0, "angle_from_the_leaving_atom": 123}, {"atoms": "Si2–O11", "group": "OH", "length_ang": 1.734, "bond_order": 0.59, "charge": -0.9, "hydrogen_bonds_accepted": 0, "angle_from_the_leaving_atom": 91}], "imaginary_modes_counted_as_real_per_cm": ["17i"]}, "intermediate 3", "saddle 4", "the products' complex"], "barrier_at_25_C_kJ_per_mol": {"ωB97M-V": 71.1, "PBE0-D3(BJ)": 67.2, "r²SCAN-D4": 57.0, "LC-ωPBE-D3(BJ)": 69.9, "ωB97M-V in C-PCM": 77.6}}, "net_reaction": {"about": "That bond's reaction with the neutral reagent, between separate molecules in the continuum with no explicit water, each at 1 mol/L but for water, which is pure. Against eight measured equilibria, ωB97M-V's net reactions are 28 kJ/mol (109%) too favourable for the four in which HF replaces a borate's OH, and 6 (47%) off on average for the rest.", "smiles": "O + O[Si](N[SiH3])(N[SiH3])N[SiH3] >> N[SiH3] + O[Si](O)(N[SiH3])N[SiH3]", "free_energy_at_25_C_kJ_per_mol": {"ωB97M-V": -36.5, "PBE0-D3(BJ)": -31.5, "r²SCAN-D4": -39.7, "LC-ωPBE-D3(BJ)": -28.9, "CCSD(T)": -36.4, "ωB97M-V in C-PCM": -41.7}, "energy_without_thermal_terms_by_ωB97M-V_kJ_per_mol": -18.3}, "other_saddles_or_held_points": {"about": "These are the structures' own B3LYP-D4 energies, with no thermal terms, above the reactants' complex. None is on the paths above.", "list": [{"between": ["the reactants' complex", "intermediate 2"], "is_a_saddle": true, "energy_kJ_per_mol": 55.9, "changing_bonds_ang": ["Si–O 2.02", "N–H 1.32", "O–H 1.18"]}, {"between": ["the products' complex", "an adduct"], "is_a_saddle": true, "energy_kJ_per_mol": 74.3, "changing_bonds_ang": ["Si–N 2.16", "Si–O 1.90", "N–H 1.43", "O–H 1.11"]}, {"between": ["the reactants' complex", "an adduct"], "is_a_saddle": true, "energy_kJ_per_mol": 76.1, "changing_bonds_ang": ["Si–O 2.28"]}]}, "starts_in_the_search": 10497, "series": ["Si(OH)–NHSiH₃, with NHSiH₃ or OSiH₃ on the centre, in which what changes is the number of OSiH₃ groups on the centre", "Si(OH)–NHSiH₃, with OH or NHSiH₃ on the centre, in which what changes is the number of NHSiH₃ groups on the centre", "Si(NHSiH₃)₂(OH)–NHSiH₃ with each etchant"], "structures_ang": {"the separate cluster": ["O -1.642 1.956 1.097", "Si -0.668 0.777 0.466", "N 0.678 0.468 1.483", "Si 1.317 -1.089 1.892", "N -0.124 1.355 -1.051", "Si 1.510 1.366 -1.620", "N -1.495 -0.709 0.227", "Si -1.572 -1.609 -1.249", "H -2.091 1.777 1.937", "H 1.152 1.270 1.901", "H 2.598 -0.873 2.610", "H 1.571 -1.911 0.683", "H 0.411 -1.870 2.775", "H -0.816 1.770 -1.677", "H 2.138 0.027 -1.495", "H 1.485 1.760 -3.050", "H 2.373 2.328 -0.883", "H -2.014 -1.101 1.014", "H -2.256 -2.893 -0.956", "H -2.333 -0.905 -2.315", "H -0.219 -1.894 -1.790"], "the reactants' complex": ["O 0.267 -0.167 0.192", "Si -1.088 -0.985 0.465", "N -1.040 -2.438 -0.478", "Si -0.051 -2.732 -1.858", "N -1.388 -1.451 2.105", "Si -2.246 -0.508 3.266", "N -2.415 0.071 0.082", "Si -2.336 1.691 -0.493", "O 3.801 -0.379 -1.710", "N 1.326 1.115 -1.889", "O 2.650 -1.197 0.634", "O 0.968 1.855 1.722", "O 1.516 3.565 -0.346", "H 1.282 3.023 0.451", "H -1.703 -3.174 -0.237", "H -0.607 -3.892 -2.601", "H 1.364 -3.049 -1.522", "H -0.018 -1.556 -2.767", "H -0.891 -2.266 2.464", "H -2.002 -1.093 4.611", "H -1.804 0.913 3.288", "H -3.716 -0.494 3.033", "H -3.354 -0.320 0.156", "H -3.724 2.155 -0.751", "H -1.565 1.824 -1.759", "H -1.712 2.624 0.481", "H 3.859 -1.133 -2.316", "H 3.438 -0.754 -0.866", "H 1.442 2.087 -1.545", "H 2.254 0.671 -2.029", "H 0.812 0.566 -1.128", "H 1.714 -0.853 0.493", "H 2.562 -2.161 0.678", "H 0.658 1.068 1.175", "H 0.195 2.113 2.245", "H 0.796 1.111 -2.763", "H 0.757 4.153 -0.479"], "saddle 1": ["O 0.276 -1.521 -1.788", "Si -0.215 -0.722 -0.370", "N -1.436 0.335 -1.046", "Si -2.488 -0.167 -2.337", "N -0.727 -2.156 0.441", "Si -0.572 -3.781 -0.113", "N 1.264 0.049 0.075", "Si 2.819 -0.219 -0.618", "O 0.210 2.369 -2.235", "N 0.567 -0.827 3.633", "O -0.978 0.240 1.644", "O 1.272 3.647 -0.072", "O -0.637 2.971 1.773", "H 0.566 -0.985 -2.538", "H -1.911 0.925 -0.363", "H -3.604 0.810 -2.410", "H -3.062 -1.524 -2.140", "H -1.769 -0.167 -3.635", "H -1.167 -2.046 1.351", "H -1.097 -4.659 0.967", "H -1.348 -4.071 -1.348", "H 0.835 -4.178 -0.380", "H 1.250 0.673 0.877", "H 2.862 0.094 -2.071", "H 3.300 -1.619 -0.469", "H 3.778 0.676 0.081", "H -0.381 2.945 -2.742", "H -0.380 1.679 -1.837", "H 1.436 -1.166 3.215", "H 0.126 -1.632 4.085", "H 0.833 -0.182 4.381", "H -0.423 -0.122 2.405", "H 2.111 3.210 0.139", "H 0.053 3.238 1.114", "H 0.939 3.187 -0.884", "H -0.875 1.221 1.689", "H -1.429 3.471 1.526"], "intermediate 1": ["O 0.204 -1.448 -1.664", "Si -0.258 -0.636 -0.191", "N -1.468 0.386 -0.978", "Si -2.418 -0.181 -2.317", "N -0.724 -2.151 0.525", "Si -0.512 -3.726 -0.133", "N 1.310 0.064 0.107", "Si 2.778 -0.283 -0.718", "O 0.180 2.388 -2.182", "N 0.459 -0.772 3.618", "O -0.864 0.195 1.529", "O 1.288 3.649 -0.042", "O -0.631 2.860 1.733", "H 0.500 -0.897 -2.400", "H -2.009 0.983 -0.352", "H -3.580 0.737 -2.454", "H -2.945 -1.560 -2.146", "H -1.654 -0.144 -3.589", "H -1.157 -2.127 1.444", "H -0.988 -4.689 0.900", "H -1.297 -3.993 -1.368", "H 0.904 -4.069 -0.434", "H 1.409 0.687 0.905", "H 2.725 0.035 -2.172", "H 3.212 -1.703 -0.610", "H 3.843 0.560 -0.109", "H -0.418 2.968 -2.677", "H -0.408 1.703 -1.766", "H 1.290 -1.277 3.301", "H -0.098 -1.434 4.164", "H 0.781 -0.051 4.268", "H -0.355 -0.165 2.353", "H 2.125 3.200 0.154", "H 0.070 3.176 1.106", "H 0.939 3.198 -0.854", "H -0.797 1.188 1.579", "H -1.437 3.328 1.468"], "saddle 2": ["O 0.737 -1.257 -2.170", "Si -0.125 -0.590 -0.789", "N -0.940 -2.098 -0.445", "Si -0.601 -3.606 -1.192", "N -0.986 0.651 -1.726", "Si -2.614 1.167 -1.417", "N 1.403 -0.187 -0.047", "Si 2.961 -0.278 -0.765", "O 1.557 1.267 3.270", "N -0.436 -1.054 2.883", "O -1.035 0.118 0.750", "O 0.603 2.961 -1.162", "O -0.051 2.626 1.448", "H 0.237 -1.324 -2.993", "H -1.631 -2.119 0.301", "H -0.904 -3.652 -2.649", "H -1.474 -4.624 -0.540", "H 0.803 -4.070 -1.029", "H -0.780 0.613 -2.725", "H -3.140 1.737 -2.688", "H -3.528 0.071 -1.003", "H -2.691 2.234 -0.388", "H 1.389 0.220 0.884", "H 3.118 0.522 -2.010", "H 3.428 -1.657 -1.072", "H 3.920 0.285 0.230", "H 1.048 1.794 2.614", "H 2.438 1.170 2.878", "H -0.048 -1.987 2.724", "H -1.189 -1.140 3.569", "H 0.304 -0.462 3.282", "H -0.804 -0.465 1.744", "H 0.182 3.712 -1.607", "H 0.224 2.888 0.531", "H 0.058 2.170 -1.419", "H -0.779 1.044 0.970", "H -0.653 3.320 1.756"], "intermediate 2": ["O -2.128 -0.852 -0.243", "Si -0.499 -0.251 -0.717", "N -0.801 -0.619 -2.407", "Si -2.034 -1.656 -3.007", "N -0.867 1.384 -0.118", "Si -0.060 2.794 -0.722", "N 0.212 -1.512 0.313", "Si 1.619 -2.385 -0.200", "O 1.201 0.333 -1.055", "N 2.938 0.977 0.916", "O -0.792 1.477 2.730", "O 1.252 -0.367 2.743", "O -2.591 -0.747 2.463", "H -2.860 -0.305 -0.560", "H -0.095 -0.364 -3.094", "H -2.040 -3.017 -2.401", "H -1.792 -1.829 -4.468", "H -3.412 -1.113 -2.858", "H -1.861 1.544 0.051", "H 1.220 3.085 -0.032", "H -0.963 3.947 -0.440", "H 0.194 2.795 -2.186", "H -0.491 -2.121 0.734", "H 1.724 -2.565 -1.672", "H 2.889 -1.774 0.264", "H 1.542 -3.740 0.412", "H 2.335 0.770 0.066", "H 1.501 0.356 -1.972", "H 3.870 0.566 0.805", "H 3.028 1.988 1.052", "H 2.454 0.546 1.738", "H -0.748 1.505 1.738", "H -0.907 2.394 3.019", "H 0.846 -0.796 1.946", "H 0.606 0.342 2.954", "H -2.060 0.032 2.719", "H -2.432 -0.821 1.489"], "saddle 3": ["O 1.062 -1.532 1.553", "Si -0.120 -1.054 0.308", "N -1.477 -1.778 1.138", "Si -3.158 -1.545 0.848", "N 0.835 -1.846 -0.918", "Si 2.307 -2.694 -0.647", "N 0.331 0.670 0.752", "Si 0.636 1.004 2.466", "O -1.225 -0.339 -0.944", "N 2.482 1.171 -0.634", "O -2.553 1.995 -0.784", "O 0.226 1.227 -2.803", "O -0.369 3.570 -1.289", "H 0.873 -2.340 2.048", "H -1.268 -2.302 1.986", "H -3.615 -0.139 1.016", "H -3.894 -2.369 1.846", "H -3.596 -1.985 -0.504", "H 0.542 -1.761 -1.890", "H 3.432 -1.846 -0.163", "H 2.195 -3.854 0.276", "H 2.733 -3.239 -1.969", "H -0.320 1.353 0.355", "H 2.066 0.815 2.789", "H -0.235 0.236 3.379", "H 0.320 2.448 2.645", "H -1.602 -0.984 -1.559", "H 1.390 0.912 0.119", "H 2.886 2.094 -0.454", "H 3.218 0.472 -0.513", "H 2.161 1.145 -1.607", "H -2.137 1.093 -0.831", "H -3.010 2.016 0.070", "H 0.119 2.105 -2.380", "H -0.258 0.630 -2.189", "H 0.205 3.571 -0.508", "H -1.181 3.078 -1.007"], "intermediate 3": ["O 0.176 1.705 1.290", "Si -0.263 0.648 -0.022", "N -1.781 1.469 -0.222", "Si -2.443 2.624 0.876", "N 1.134 1.092 -0.988", "Si 2.036 2.541 -0.668", "N -0.829 -0.627 -1.605", "Si -1.923 -1.947 -1.104", "O -0.206 -0.785 0.848", "N -0.778 -0.636 3.486", "O 3.071 -1.092 -0.808", "O 1.496 -2.017 -2.887", "O 1.595 -2.771 0.833", "H 0.756 1.326 1.962", "H -2.375 1.256 -1.019", "H -2.596 2.115 2.264", "H -1.701 3.909 0.949", "H -3.811 2.943 0.373", "H 1.134 0.826 -1.972", "H 2.885 2.431 0.543", "H 2.945 2.728 -1.834", "H 1.215 3.774 -0.554", "H 0.018 -1.058 -2.018", "H -2.688 -2.378 -2.303", "H -1.116 -3.084 -0.624", "H -2.880 -1.471 -0.087", "H 0.028 -0.401 4.070", "H -0.400 -0.710 1.841", "H -1.477 0.094 3.645", "H -1.230 -0.072 -2.369", "H -1.168 -1.504 3.861", "H 2.675 -1.744 -0.183", "H 2.471 -0.314 -0.742", "H 1.743 -1.582 -3.716", "H 2.163 -1.707 -2.228", "H 1.244 -3.506 0.308", "H 0.885 -2.075 0.805"], "saddle 4": ["O 0.322 1.804 1.395", "Si -0.152 0.747 0.137", "N -1.700 1.480 -0.070", "Si -2.409 2.650 0.984", "N 1.146 1.112 -0.965", "Si 2.111 2.550 -0.795", "N -0.874 -0.694 -1.639", "Si -1.862 -2.007 -1.002", "O -0.052 -0.714 0.917", "N -1.133 -0.710 3.365", "O 3.077 -1.087 -0.915", "O 1.544 -1.976 -3.039", "O 1.714 -2.727 0.853", "H 0.943 1.442 2.041", "H -2.280 1.215 -0.860", "H -2.525 2.180 2.389", "H -1.700 3.956 1.008", "H -3.785 2.900 0.476", "H 1.033 0.814 -1.933", "H 3.030 2.462 0.365", "H 2.933 2.652 -2.030", "H 1.324 3.804 -0.673", "H -0.035 -1.075 -2.101", "H -2.726 -2.567 -2.078", "H -0.978 -3.087 -0.517", "H -2.752 -1.518 0.073", "H -0.463 -0.513 4.113", "H -0.443 -0.719 1.862", "H -1.843 0.026 3.407", "H -1.354 -0.138 -2.353", "H -1.599 -1.586 3.610", "H 2.717 -1.741 -0.271", "H 2.480 -0.311 -0.811", "H 1.783 -1.474 -3.832", "H 2.178 -1.671 -2.346", "H 1.307 -3.464 0.374", "H 1.021 -2.015 0.861"], "the products' complex": ["O -1.427 -0.648 0.095", "Si 0.022 -1.396 0.260", "N 1.275 -0.334 0.777", "Si 2.820 -0.055 0.048", "N -0.078 -2.651 1.425", "Si 1.091 -3.043 2.638", "N -0.789 2.262 -0.679", "Si 0.121 3.033 0.590", "O 0.453 -1.987 -1.207", "N -2.568 0.376 2.248", "O -0.104 -0.587 -3.460", "O -2.706 -0.499 -2.366", "O 0.690 1.951 -3.016", "H -2.341 -0.555 -1.455", "H 1.131 0.133 1.673", "H 3.540 -1.328 -0.214", "H 3.623 0.767 0.986", "H 2.723 0.665 -1.249", "H -0.908 -3.246 1.402", "H 2.445 -3.249 2.063", "H 1.217 -1.984 3.675", "H 0.653 -4.297 3.301", "H -1.023 1.275 -0.522", "H 1.572 2.800 0.391", "H -0.146 4.490 0.499", "H -0.233 2.557 1.953", "H 0.267 -1.468 -2.031", "H -3.269 -0.228 2.684", "H -3.032 1.262 2.032", "H -1.885 -0.265 0.939", "H -1.866 0.580 2.963", "H 0.235 0.346 -3.370", "H 0.245 -0.924 -4.298", "H -1.646 2.751 -0.947", "H -1.898 -0.540 -2.919", "H 0.177 2.114 -2.171", "H 1.618 1.923 -2.736"], "saddle 5": ["O 0.972 -1.615 1.553", "Si -0.136 -0.848 0.388", "N 1.078 -1.422 -0.880", "Si 1.900 -2.965 -0.569", "N -1.466 -1.916 0.763", "Si -3.118 -1.808 0.290", "N 0.130 0.709 1.122", "Si 1.161 1.033 2.457", "O -1.092 -0.019 -0.911", "N 2.784 0.546 -1.046", "O -2.757 2.056 -0.469", "O 0.386 2.066 -2.093", "O -0.786 3.947 -0.316", "H 0.574 -1.977 2.355", "H 0.692 -1.394 -1.828", "H 1.026 -3.986 0.044", "H 3.140 -2.757 0.207", "H 2.295 -3.469 -1.914", "H -1.270 -2.663 1.427", "H -3.843 -2.934 0.938", "H -3.783 -0.544 0.710", "H -3.320 -1.929 -1.180", "H -0.317 1.520 0.701", "H 2.606 0.781 2.202", "H 0.802 0.312 3.707", "H 1.032 2.490 2.750", "H -1.380 -0.575 -1.649", "H 1.935 -0.518 -0.935", "H 3.543 0.398 -1.715", "H 2.193 1.317 -1.384", "H 3.198 0.818 -0.151", "H -2.192 1.251 -0.619", "H -3.273 1.854 0.326", "H 0.082 2.818 -1.541", "H -0.119 1.303 -1.728", "H -1.107 4.775 -0.701", "H -1.570 3.343 -0.309"], "intermediate 4": ["O 1.002 0.449 0.870", "Si -0.309 0.032 -0.099", "N -1.423 1.016 1.485", "Si -3.167 1.328 1.331", "N -0.936 1.252 -1.166", "Si -0.859 1.169 -2.886", "N -1.190 -1.403 0.316", "Si -0.825 -2.986 -0.262", "O 1.307 -1.164 3.053", "N 3.474 1.624 -2.506", "O 0.549 -0.807 -1.351", "O 3.460 0.166 -0.209", "O -1.299 -0.870 3.866", "H 1.895 0.318 0.456", "H -1.255 0.441 2.327", "H -3.728 1.768 2.631", "H -3.821 0.072 0.906", "H -3.355 2.391 0.322", "H -1.426 2.065 -0.801", "H 0.511 1.282 -3.453", "H -1.468 -0.065 -3.449", "H -1.638 2.329 -3.403", "H -1.912 -1.377 1.030", "H 0.565 -3.432 0.019", "H -1.735 -3.913 0.470", "H -1.078 -3.189 -1.712", "H 1.217 -0.589 2.251", "H 1.503 -2.047 2.705", "H 2.618 1.453 -3.041", "H 3.493 2.626 -2.299", "H 4.258 1.441 -3.137", "H -0.909 1.888 1.650", "H 1.461 -0.530 -1.514", "H 3.497 0.681 -1.081", "H 3.705 -0.744 -0.435", "H -0.364 -1.074 3.617", "H -1.817 -1.600 3.496"]}, "run_times": ["search by a learned potential (OrbMol-v2) plus a model of solvation (37 atoms): 807 s on 32 vCPUs (Intel Xeon).", "convergence of saddles, with the descents to their ends, by B3LYP-D4 in C-PCM water, in PySCF, 9 runs (37 atoms): 799 to 2,041 s each on 16 vCPUs (AMD EPYC).", "relaxation of the lowest candidates by B3LYP-D4 in C-PCM water, in PySCF, 6 runs (37 atoms): 539 to 828 s each on 16 vCPUs (AMD EPYC, Intel Xeon).", "vibrations by B3LYP-D4 in C-PCM water, in PySCF, 12 runs (37 atoms): 1,104 to 1,959 s each on 32 vCPUs (AMD EPYC, Intel Xeon).", "def2-TZVPD single points in PySCF, in four functionals in SMD water, and in ωB97M-V also in C-PCM and a vacuum, 15 runs (37 atoms): 949 to 1,890 s each on 8 vCPUs (AMD EPYC, Intel Xeon).", "search by a learned potential (OrbMol-v2) plus a model of solvation, 3 runs (16 to 21 atoms): 182 to 433 s each on 16 vCPUs (AMD EPYC, Intel Xeon).", "relaxation of the lowest candidates by B3LYP-D4 in C-PCM water, in PySCF, 2 runs (17 to 21 atoms): 159 to 268 s each on 8 vCPUs (AMD EPYC, Intel Xeon).", "vibrations by B3LYP-D4 in C-PCM water, in PySCF, 2 runs (17 to 21 atoms): 153 to 590 s each on 16 vCPUs (AMD EPYC).", "relaxation of the lowest candidates by B3LYP-D4 in C-PCM water, in PySCF, 3 runs (3 to 16 atoms): 17 to 155 s each on 4 vCPUs (AMD EPYC).", "vibrations by B3LYP-D4 in C-PCM water, in PySCF, 3 runs (3 to 16 atoms): 7 to 267 s each on 4 vCPUs (AMD EPYC).", "search by a learned potential (OrbMol-v2) plus a model of solvation, 2 runs (3 to 7 atoms): 10 to 22 s each on 4 vCPUs (AMD EPYC).", "def2-TZVPD single points in PySCF, in four functionals in SMD water, and in ωB97M-V also in C-PCM and a vacuum, 5 runs (3 to 21 atoms): 18 to 274 s each on 4 vCPUs (AMD EPYC)."]}